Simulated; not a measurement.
{"material": "amorphous Nb₂Si₂O₉ on Ge", "family": "amorphous insulators on silicon, germanium and other cubic channels", "design": {"channel": "Ge", "host": "Nb", "guest": "Si", "share": 0.5, "nitrogen": 0}, "what": "band alignment of amorphous Nb₂Si₂O₉ and Ge(001), as the mean of 10 stacks", "method": "A stack is periodic, with two abrupt interfaces on Ge(001), and has no native oxide, interlayer or hydrogen. No fixed charge is added. The insulator has just enough extra anions to take the electrons of the faces' cut bonds. The insulator was melted and quenched between the faces by the learned potential PET-MAD, with every mass set to 25 u, under restraints that keep the channel whole, its back bonds free of anions, the anions apart and the film unpolarised. Then r²SCAN relaxed it for up to about eight steps at one k-point, with the channel's inner planes held, and lined up the two sides by the potentials at their atoms. The insulator's edges are medians over 6 cells of the glass alone, which PET-MAD quenched and r²SCAN relaxed. They are from PBE0 with 1/ε∞ of exact exchange, in one snapshot of PET-MAD's zero-point and 300 K vibrations. The channel's edges are HSE06's at r²SCAN's lattice, with the valence edge raised as spin–orbit coupling raises r²SCAN's. The code is our DFT code, but for the channel's lattice and spin–orbit shift and the glass's ε∞, which are VASP's. VASP is version 6.6.1, in our patched build r9 for the channel, and our patched build r10 for the permittivity. Stacks and cells of the glass are tested by their structures, with limits of our own, and those that fail are left out of the means. A stack fails if no chain of bonds leads through its insulator, if it holds a molecule of N₂, or if it partly crystallised. A cell of the glass fails for either of the last two reasons, and also counts as partly crystallised if neighbouring cations' bond-order vectors q₆ overlap by over 0.5 on average. One with a bond between two anions is also run in r²SCAN on 2×2×2 k-points, and fails unless it has a gap of at least 0.5 eV there. Any that fail several tests are counted under only one. The method's own check against measurements was made without these tests. In 4 of the 6 cells of the glass that count, the conduction edge passes over a different number of empty levels in the snapshot than at rest, so its shift with the vibrations is partly a change of level. PET-MAD gives forces in two ways, as the gradient of its energy and by a quicker direct prediction, which needn't agree with it. The glass alone was quenched with the gradient. The stacks, and the glasses in the method's own check against measurements, were quenched with the direct forces. On average, the middles of the stacks' films are 90% as dense as the glass. The optical permittivity is from r²SCAN in VASP.", "check_against_measurements": {"summary": "This method failed its check, against internal photoemission from one group on 12 channels and photoemission from seven groups on silicon. Between channels, a change in the insulator's conduction edge over the channel's valence edge was 0.68 eV off (root mean square), where 0.5 was allowed and predicting no change gives 0.70. A change of insulator was 0.69 eV off for electrons, against 0.64, and 0.87 for holes, against 0.92. Without silica, both were about twice as far off as predicting no change. Against internal photoemission, the conduction edges of insulators other than silica lay 0.5 eV too low on silicon, on average, and 0.5 eV too high on germanium. Barriers for holes were 0.7 eV too high on average, and Al₂O₃'s and HfO₂'s on silicon 0.9 to 2.3 eV too high. Nine of the alloy channels weren't compared, SiGe among them. The channel's gap, which the barrier for electrons subtracts, is unchecked, as are the density, the permittivity and the bonds.", "properties": {}}, "caveats": ["The potential feels no long-range field, and it sets where the ions near the interface end up, and so the interface's dipole. Melting eight pairs again in r²SCAN moved their mean barriers by up to 0.7 eV, and the standard errors leave that out.", "A stack has a gap if r²SCAN gives it over 0.3 eV at its one k-point. The others are averaged in, and the mean is unsound if they are the majority.", "By our own rule, a cell is partly crystallised if its cations' strongest Bragg peak is over half a perfect crystal's. Glassy ones have 0.15 to 0.4 of it, and some lie between.", "The hybrid's gaps of these glasses can miss those of real films by about 2 eV either way. Silica's is 9.9 eV against a measured 8.9 (Afanas'ev and Stesmans, 2000)."], "percent_of_stacks_with_a_gap": 80.0, "channel_gap_ev": 0.618, "values": {"electron_barrier_ev": 1.228, "hole_barrier_ev": 4.346, "insulator_gap_ev": 6.192, "density_g_cm3": 3.014, "optical_permittivity": 2.962}, "standard_errors_of_sampling": {"electron_barrier_ev": 0.166, "hole_barrier_ev": 0.151, "insulator_gap_ev": 0.124, "density_g_cm3": 0.032, "optical_permittivity": 0.029}, "standard_deviation_between_stacks_ev": 0.451, "with_the_glass_edges_from": {"r2scan": {"electron_barrier_ev": 0.397, "hole_barrier_ev": 2.835}, "hse06": {"electron_barrier_ev": 0.704, "hole_barrier_ev": 3.599}, "dielectric_dependent_pbe0_at_rest": {"electron_barrier_ev": 1.308, "hole_barrier_ev": 4.59}}, "tests_of_the_structures": {"stacks": {"calculated": 10, "passed": 10}, "cells_of_the_glass": {"calculated": 6, "passed": 6}}, "definitions": "The barrier for holes is the channel's valence edge less the insulator's, and that for electrons is the insulator's conduction edge less the channel's. By our own rule, the glass's valence edge passes over one filled level for every 20 anions, which in oxides usually puts it 0.2 to 0.7 eV under the highest, and with nitrogen can put it further. Its conduction edge passes over up to as many empty levels that are spread over fewer than ten atoms.", "run_times": ["r²SCAN and HSE06 on the channel's crystal in our DFT code (8 atoms): 44 s on 16 vCPUs (Intel Xeon).", "melt and quench of the insulator on the channel with PET-MAD, 10 runs (234 atoms): 510 to 1,268 s each on 16 vCPUs (AMD EPYC, Intel Xeon).", "r²SCAN relaxation of the stack in our DFT code, 10 runs (234 atoms): 346 to 1,072 s each on 16 vCPUs (AMD EPYC, Intel Xeon).", "melt, quench and vibrations of the glass with PET-MAD, on its energy's gradient, 6 runs (104 atoms): 1,958 to 2,135 s each on 4 vCPUs (Intel Xeon).", "r²SCAN relaxation of the glass in our DFT code, 6 runs (104 atoms): 126 to 1,464 s each on 16 vCPUs (AMD EPYC, Intel Xeon).", "levels of the glass in our DFT code, once with HSE06 and twice with dielectric-dependent PBE0, 6 runs (104 atoms): 241 to 674 s each on 16 vCPUs (AMD EPYC, Intel Xeon)."]}